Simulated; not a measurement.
{"formula": "Al4TiO8", "space_group": "C2/m", "property": "Bader charges", "method": {"name": "r²SCAN, with Bader's analysis of the density", "program": "our DFT code", "known_error": "In our tests on over 100 crystals, our DFT code's and VASP's mean charges of an element differed by 0.01 e in the median, and by about 0.3 e at most, in perchlorates, where our DFT code's match a calculation with all the electrons."}, "notes": ["Sites are numbered by element in the order of the structure's list, and are given only where an element's atoms differ by 0.05 e or more.", "A Bader charge is not an oxidation state: in a salt it's usually smaller, and in an alloy it also counts how the atoms share the space.", "Our own script averages the atoms' charges, and gives any maximum of the density on a bond between two like atoms of a non-metal or metalloid to those atoms.", "The remaining notes are on the crystal's structure and ground state.", "The gap in r²SCAN is typically 20 to 30% too narrow, by our tests."], "structure": {"cell": {"a": 11.724, "b": 2.934, "c": 9.248, "beta": 123.82}, "sites": [["Al", "4i", 0.238, 0, 0.6323], ["Al", "4i", 0.4631, 0, 0.2892], ["Ti", "2a", 0, 0, 0], ["O", "4i", 0.1048, 0, 0.6846], ["O", "4i", 0.1702, 0, 0.226], ["O", "4i", 0.3564, 0, 0.5435], ["O", "4i", 0.439, 0, 0.0834]], "relaxed_in": "r²SCAN", "starting_structure": "a calculated one, made by putting other elements into a structure from the Materials Project or the Crystallography Open Database and relaxing it with the learned potential PET-OMat"}, "values": {"mean_charges_e": {"Al": 2.58, "Ti": 2.39, "O": -1.59}, "charges_of_unlike_sites_e": {"O1": -1.71, "O2": -1.51, "O3": -1.72, "O4": -1.4}, "mean_basin_volumes_Å3": {"Al": 3.4, "Ti": 6.7, "O": 14.0}}, "ground_state": {"method": "r²SCAN", "program": "our DFT code", "energy_above_hull_meV_per_atom": 21, "magnetic_order": "none"}, "run_times": {"this_property": ["Our DFT code, r²SCAN single point with Bader charges (13 atoms, 300 k-points): 13 s on 4 vCPUs (AMD EPYC)."]}}